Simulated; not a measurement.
{"formula": "BaSnSi3O9", "space_group": "P-6c2", "property": "point defect", "of": {"defect": "O vacancy", "site": ["O", "6k", 0.4173, 0.2774, 0.25]}, "method": {"name": "HSE06 supercell at one k-point, with the atoms held where r²SCAN left them after a search in PBEsol, and corrected for its size", "program": "VASP 6.6.1, with our DFT code for the band gap and the permittivities, and pydefect 0.10.1 for the correction", "known_error": "Seven anion vacancies' levels were 0.5 eV from measured ones on average."}, "notes": ["Charges from +2 to 0 were calculated, in a supercell of 84 atoms whose images lie 9.9 Å apart. There, at one mean-value k-point, away from Γ, VASP relaxed nine defect structures with PBEsol, and then, with r²SCAN, the best at each charge that the defect held. A relaxation stops, often at its first step in the second functional, once it is predicted to gain under 4 meV more in the first or 8 meV in the second, and that gain is counted. One that runs out of steps may have up to 50 meV left. The size correction (after Kumagai and Oba) uses a static permittivity of 7.2 to 8.1 by axis. Of two sites it is on the one that is lowest at a charge of +2, by 0.43 eV in PBEsol. Its other charges were started only there, and on another site its levels may differ.", "VASP then ran HSE06 on three of the defect's structures and on the perfect cell, with the atoms held. Those are the states that were stable in r²SCAN or might become so, and the hybrid hasn't tested any other charge. The valence-band top is the perfect cell's highest level, moved by r²SCAN's step from its k-point to the true top, and the gap of 5.8 eV is HSE06's by our DFT code. These values leave out spin–orbit coupling, which hardly changes the ground state's gap.", "Only the nearest neighbours are listed, so longer bonds may be left out.", "The remaining notes are on the crystal's structure and ground state.", "The gap in r²SCAN is typically 20 to 30% too narrow, by our tests."], "caution": "Some of these results are doubtful; see the notes after them.", "values": {"host_band_gap_eV": 5.8, "stable_charges": [2, 0], "further_charges_may_be_stable": true, "transition_levels": [{"charges": "+2/0", "above_valence_band_eV": 2.63, "below_conduction_band_eV": 3.17}]}, "structure": {"cell": {"a": 6.753, "c": 9.888}, "sites": [["Ba", "2a", 0, 0, 0], ["Sn", "2c", "1/3", "2/3", 0], ["Si", "6k", 0.4479, 0.0503, 0.25], ["O", "6k", 0.4173, 0.2774, 0.25], ["O", "12l", 0.0873, 0.41, 0.1144]], "relaxed_in": "r²SCAN", "starting_structure": "a measured one from the Crystallography Open Database"}, "ground_state": {"method": "r²SCAN", "program": "our DFT code", "energy_above_hull_meV_per_atom": 0, "magnetic_order": "none"}, "notes_on_the_results": {"notes": ["As the Fermi level rises through the gap, the defect's charge seems to go from +2 to 0. (+2/0) lies 2.63 eV above the valence-band top and 3.17 eV below the conduction-band bottom. It takes more than one electron at once (negative U), and there the charge +1 lies 0.26 eV higher. No negative state was found to be stable in the gap.", "Counting from the valence-band top, the study from r²SCAN's energies, in the same gap, has (+2/0) at 2.57 eV.", "At a charge of +2, one Si atom nearby moves 1.0 Å away from the site, and then has 4 O at 1.59 to 1.74 Å. At a charge of 0, its 2 nearest Si (at first 1.64 Å away) move about 0.2 Å inwards.", "No run was made at a negative charge, since the search stops where PBEsol shows no level of the defect's own for more electrons, so such a state isn't ruled out.", "The study in r²SCAN has these doubts, which the hybrid hasn't tested. A separate search, for the crystal's neutral vacancies, which our DFT code relaxed from a learned potential's guesses, found this defect lower, with a formation energy at the valence-band top of 2.35 eV at a charge of 0, though perhaps on another site. So a stable charge or a level may be missing or wrong here.", "HSE06 often makes so wide a gap too narrow, by a few tenths of an eV or, in the widest, by over 2 eV, so levels may lie further from one edge or both than is given, and one just inside the true gap may be missed."]}, "run_times": {"this_property": ["Our DFT code, r²SCAN single point (28 atoms, 48 k-points): 6 s on 16 vCPUs (AMD EPYC).", "Our DFT code, HSE06 single point with band energies (28 atoms, 18 k-points, bands at 1 k-point): 85 s on 16 vCPUs (AMD EPYC).", "Our DFT code, r²SCAN single point with band energies (28 atoms, 75 k-points, bands at 4 k-points): 21 s on 4 vCPUs (AMD EPYC).", "Our DFT code, r²SCAN DFPT Γ-point phonons, permittivity and Born charges with their ground state (28 atoms, 48 k-points, further k-points of its own for the field's response): 3.0 min on 4 vCPUs (AMD EPYC 9R45).", "pydefect, finite-size charge corrections, 9 runs: 2 to 4 s each on 4 vCPUs, summing to 23 s.", "Its runs, timed or not, include those on the perfect crystal, and the semilocal search for the defect's structures."]}}